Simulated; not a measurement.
{"formula": "Ni2InSi", "space_group": "P6_3/mmc", "property": "electric field gradients and quadrupole couplings", "method": {"name": "r²SCAN", "program": "our DFT code", "known_error": "In our tests on 74 crystals, 83 quadrupole couplings of various elements lay typically 10% from the measured ones, and within 25% four times in five, though small ones can be far off."}, "notes": ["The gradients are for atoms at rest. Vzz is the tensor's principal value of largest size. A coupling is the size of eQVzz/h, for the isotope's tabulated quadrupole moment Q (Stone, IAEA, INDC(NDS)-0833, 2021).", "Spin–orbit coupling is left out, which can move the gradients at and beside In. In our tests it moved some heavy elements' by next to nothing, and Bi's in Bi₂Se₃ by over half.", "The gradient at Ni is less sure than the known error says. In our repeats of gradients over 0.3 × 10²¹ V/m² that passed our other checks, our DFT code's and VASP's sizes differed by over a quarter at 17 of 48 sites of Ni and 12 of 44 of Ir, against 4% of all others."], "caution": "Some of these results are doubtful; see the notes after them.", "structure": {"cell": {"a": 3.891, "c": 8.375}, "sites": [["Ni", "4f", "1/3", "2/3", 0.5743], ["In", "2c", "1/3", "2/3", 0.25], ["Si", "2a", 0, 0, 0]], "relaxed_in": "r²SCAN", "starting_structure": "a calculated one from the Alexandria database"}, "values": {"sites": {"Ni": {"Vzz_1e21_V_per_m2": -0.45, "asymmetry": 0.0, "isotope": "61Ni", "quadrupole_coupling_size_MHz": 1.77, "highest_NQR_line_MHz": 0.887}, "In": {"Vzz_1e21_V_per_m2": -0.84, "asymmetry": 0.0, "Vzz_axis": "along c (towards a neighbouring Ni)", "isotope": "115In", "quadrupole_coupling_size_MHz": 15.7, "highest_NQR_line_MHz": 2.62}, "Si": {"Vzz_1e21_V_per_m2": 7.05, "asymmetry": 0.0}}}, "ground_state": {"method": "r²SCAN", "program": "our DFT code", "energy_above_hull_meV_per_atom": 53, "magnetic_order": "none"}, "notes_on_the_results": {"notes": ["By Löwdin's projections, In's p orbital along the axis of Vzz holds 0.78 electrons, and the two across it 0.78 each on average. These counts move charge from anions to cations, so they compare only between sites with like neighbours, and to about 0.03 electron. In our tests an imbalance of under 0.2 electron followed the gradient poorly.", "At Ni and Si, a coarser mesh of k-points may change the gradient by up to a quarter, or by 0.04 × 10²¹ V/m² where it is small."]}, "run_times": {"this_property": ["Our DFT code, r²SCAN single point with electric field gradients (8 atoms, 4,410 k-points): 21 s on 16 vCPUs (Intel Xeon).", "Our DFT code, r²SCAN single point with electric field gradients (8 atoms, 2,048 k-points): 41 s on 4 vCPUs (Intel Xeon).", "Our DFT code, r²SCAN single point (8 atoms, 1,014 k-points): 21 s on 4 vCPUs (Intel Xeon).", "Together these used 9.7 vCPU-minutes."]}}